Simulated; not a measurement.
{"formula": "CuZn2AlS4", "space_group": "I-42m", "property": "electronic permittivity and Born charges", "method": {"name": "HSE06 perturbation theory, with the ions held, on the structure from r²SCAN", "program": "dft", "known_error": "In our tests of HSE06 on 19 crystals without moments, the electronic permittivity was typically 2% from the measured one, and at worst 35% too low."}, "notes": ["The indices and the reflectance, at normal incidence, hold well below the gap and above the vibrations, and the polarisability is by Clausius and Mossotti's relation. A single permittivity is a mean over directions, and the single index and the reflectance follow from the mean electronic permittivity. The principal indices are listed lowest first, and the birefringence is their spread.", "Tensors have x along a and y in the plane of a and b, and a Born tensor is that of the atom at its site's listed position, with a row for each direction of the field.", "The structure's stability wasn't tested in HSE06.", "The remaining notes are on the crystal's structure and ground state.", "r²SCAN puts Cu's and Ag's filled d levels too high, so such a compound's gap is typically 0.6 to 1.1 eV too narrow, and can close."], "values": {"electronic_permittivity": 5.31, "refractive_index": 2.3, "principal_refractive_indices": [2.3, 2.307, 2.307], "birefringence": 0.008, "reflectance_below_the_gap": 0.156, "electronic_polarisability_Å3_per_formula_unit": 21.4, "electronic_permittivity_tensor": [[5.32, 0, 0], [0, 5.32, 0], [0, 0, 5.29]], "born_charges_e": [{"site": "Cu", "mean": 0.68, "tensor": [[0.71, 0, 0], [0, 0.71, 0], [0, 0, 0.61]]}, {"site": "Zn", "mean": 2.04, "tensor": [[2.01, 0.02, 0], [-0.02, 2.01, 0], [0, 0, 2.1]]}, {"site": "Al", "mean": 2.6, "tensor": [[2.59, 0, 0], [0, 2.59, 0], [0, 0, 2.61]]}, {"site": "S", "mean": -1.84, "tensor": [[-1.83, 0.09, 0.32], [0.09, -1.83, 0.32], [0.31, 0.31, -1.85]]}]}, "structure": {"cell": {"a": 5.342, "c": 10.63}, "sites": [["Cu", "2a", 0, 0, 0], ["Zn", "4d", 0, 0.5, 0.25], ["Al", "2b", 0, 0, 0.5], ["S", "8i", 0.2463, 0.2463, 0.3786]], "relaxed_in": "r²SCAN", "starting_structure": "a calculated one, made by putting other elements into a structure from the Materials Project or the Crystallography Open Database and relaxing it with the learned potential PET-OMat"}, "ground_state": {"method": "r²SCAN", "program": "dft", "energy_above_hull_meV_per_atom": 1, "magnetic_order": "none"}, "run_times": {"this_property": ["HSE06 single point (8 atoms, 32 k-points): 10 s on 16 vCPUs (AMD EPYC).", "HSE06 DFPT permittivity and Born charges with their ground state (8 atoms, 32 k-points): 2.8 min on 16 vCPUs (AMD EPYC).", "HSE06 DFPT permittivity and Born charges with their ground state (8 atoms, 147 k-points, 256-point k-mesh for the field's response in a reduced basis, 3×3×3 k-mesh for the exact exchange in that response): 56 min on 32 vCPUs (Intel Xeon).", "Together these used 31 vCPU-hours."]}}